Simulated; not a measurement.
{"formula": "Ag2ZnGeSe4", "space_group": "I-4", "property": "spin–orbit splittings at the band edges", "method": {"name": "r²SCAN with spin–orbit coupling", "program": "dft", "known_error": "In our tests on 11 semiconductors with no atom heavier than tellurium, r²SCAN's split-off energies were typically 5% under the measured ones (in Carrier and Wei, arXiv:cond-mat/0403409), while its gaps are usually too narrow, and its spin splittings have had only one test against measurement (Sakano et al., arXiv:1205.3005)."}, "notes": ["The bands, and so the gap, were made self-consistent with spin–orbit coupling, with no atom moved.", "Coordinates of k are in the reciprocal axes of the conventional cell.", "The remaining notes are on the crystal's structure and ground state.", "r²SCAN puts Cu's and Ag's filled d levels too high, so such a compound's gap is typically 0.6 to 1.1 eV too narrow, and can close."], "caution": "Some of these results are doubtful; see the notes after them.", "values": {"r²SCAN_gap_without_the_coupling_eV": 0.68, "r²SCAN_gap_with_the_coupling_eV": 0.64, "valence_top_at": "near k = (0.03, 0, 0)", "conduction_bottom_at": "Γ", "valence_split_off_energy_eV": 0.22, "valence_spin_splitting_meV": 27, "valence_spin_splitting_coefficient_α_eV_Å": 0.39, "conduction_spin_splitting_meV": 0, "conduction_spin_splitting_coefficient_α_eV_Å": 0.09}, "structure": {"cell": {"a": 6.007, "c": 11.011}, "sites": [["Ag", "2a", 0, 0, 0], ["Ag", "2c", 0, 0.5, 0.25], ["Zn", "2b", 0, 0, 0.5], ["Ge", "2d", 0, 0.5, 0.75], ["Se", "8g", 0.2171, 0.2576, 0.6261]], "relaxed_in": "r²SCAN", "starting_structure": "a guess, made by putting other elements into another crystal's structure, and relaxing or resizing it with learned potentials"}, "ground_state": {"method": "r²SCAN", "program": "dft", "energy_above_hull_meV_per_atom": 0, "magnetic_order": "none"}, "notes_on_the_results": {"notes": ["r²SCAN's gap with the coupling, 0.64 eV, is well under HSE06's with spin–orbit coupling, 1.22, which can make the spin splittings many times too large.", "Without the coupling, the valence edge at Γ has three levels within 226 meV. With it, the second pair of levels there lies 182 meV lower than the first, and the third 366 meV lower. That fits one threefold level which the crystal field has split, with a split-off energy of 224 meV, though the levels' orbitals weren't examined.", "Without the coupling, the conduction edge isn't a threefold level that lies clear of the other bands, so it gets no split-off energy.", "Spins at the valence edge: the band's two branches lie 27 meV apart. The edge lies 0.033 Å⁻¹ from Γ, where time reversal makes them meet, and 6.0 meV higher than the band there. Near Γ they part by 2αk, with a linear coefficient α of 0.39 eV Å across [0 0 1] and next to nothing along it. The spins turn the opposite way to k as k goes round the point, in Dresselhaus's pattern. Their component along any one axis makes up at most 50% of their squared length, with each direction of k weighted by its splitting squared.", "Spins at the conduction edge: the band's two branches lie within 1 meV of each other. Near Γ they part by 2αk, with a linear coefficient α of 0.09 eV Å across [0 0 1] and next to nothing along it. The spins turn the opposite way to k as k goes round the point, in Dresselhaus's pattern. Their component along any one axis makes up at most 50% of their squared length, with each direction of k weighted by its splitting squared."]}, "run_times": {"this_property": ["r²SCAN+SOC single point with band energies (8 atoms, 75 k-points, with a search for the band edges): 72 s on 16 vCPUs (AMD EPYC)."]}}